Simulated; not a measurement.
{"formula": "Li2ZnSnSe4", "space_group": "Pc", "property": "relaxed structure and ground state", "method": {"name": "rVV10", "program": "VASP 6.6.1", "in_general": "The crystal is relaxed with density functional theory in VASP, a plane-wave PAW code, using rVV10, a nonlocal van der Waals functional, with spin. DFT starts from a learned potential's guess (PET-MAD or PET-OMat) where that lies near the starting structure, and from the starting structure too where the guess goes far. A few collinear magnetic orders are tried wherever a moment survives, and the relaxation keeps the starting symmetry unless such an order lowers it. All this is at 0 K, for perfectly ordered crystals, without zero-point energy, spin–orbit coupling or a Hubbard U. VASP gives the energies, forces and stresses, and our own optimiser moves the atoms and the cell, with the stress corrected for the finite cutoff."}, "structure": {"cell": {"a": 6.808, "b": 7.142, "c": 10.789, "beta": 129.07}, "sites": [["Li", "2a", 0, 0.1593, 0], ["Li", "2a", 0.2524, 0.335, 0.7547], ["Zn", "2a", 0.7471, 0.3266, 0.2505], ["Sn", "2a", 0.4995, 0.171, 0.5023], ["Se", "2a", 0.1161, 0.1787, 0.5013], ["Se", "2a", 0.3749, 0.3324, 0.2465], ["Se", "2a", 0.6287, 0.1716, 0.0044], ["Se", "2a", 0.8782, 0.3432, 0.7555]], "relaxed_in": "rVV10", "starting_structure": "a measured one from the Crystallography Open Database", "before_relaxation": {"space_group": "Pc", "cell": {"a": 6.685, "b": 7.03, "c": 10.671, "beta": 128.74}, "sites": [["Li", "2a", 0, 0.159, 0], ["Li", "2a", 0.262, 0.3307, 0.766], ["Zn", "2a", 0.7396, 0.3249, 0.248], ["Sn", "2a", 0.4905, 0.1733, 0.4991], ["Se", "2a", 0.1115, 0.1819, 0.4969], ["Se", "2a", 0.3713, 0.329, 0.2493], ["Se", "2a", 0.6181, 0.165, 0.0036], ["Se", "2a", 0.8616, 0.343, 0.7473]]}}, "values": {"volume_Å3_per_atom": 25.46, "density_g_per_cm3": 4.19, "formation_energy_eV_per_atom": -0.803, "band_gap_eV": 1.27, "least_direct_gap_eV": 1.27, "magnetic_order": "none"}, "measured": ["Measured at an unlisted temperature: a = 6.685 Å, b = 7.030 Å, c = 10.671 Å and β = 128.74° (Zhang et al., Dalton Transactions, 2015; COD 7035178). The relaxed volume is 4.1% larger. In the measured cell, the relaxed fractional coordinates put every atom within 0.11 Å of its measured place."], "notes_on_the_results": {"notes": ["Relaxed Li₂ZnSnSe₄: space group Pc, 16 atoms in the primitive cell, 25.46 Å³ per atom, 4.19 g/cm³", "Neighbours: Li1 and Li2 have 4 Se at 2.53 to 2.57 Å [LiSe₄ tetrahedron, angles 106 to 113°]. Zn has 4 Se (2 at 2.49 and 2 at 2.51 Å) [ZnSe₄ tetrahedron, angles 106 to 113°]. Sn has 4 Se (1 at 2.59 and 3 at 2.60 Å) [SnSe₄ tetrahedron]. Se1, Se2, Se3 and Se4 have 1 Zn at 2.49 to 2.51 Å, 2 Li at 2.53 to 2.57 Å and 1 Sn at 2.59 to 2.60 Å.", "Formation energy: −0.803 eV per atom, from bcc Li (space group Im-3m), hcp Zn (space group P6_3/mmc), grey Sn (space group Fd-3m) and trigonal Se (space group P3_121).", "Magnetism: no moments survive from a start with parallel spins.", "Band gap (rVV10): 1.27 eV, direct, at Γ."]}, "run_times": {"this_calculation": ["VASP, rVV10 single point, 2 runs (16 atoms): 34 s (12 k-points, spin-polarised, light settings) and 62 s (54 k-points) on 32 vCPUs (AMD EPYC).", "The learned potential PET-OMat, finite-difference Hessian to precondition DFT's relaxation (16 atoms): 10 s on 4 vCPUs (Intel Xeon).", "VASP, rVV10 relaxation (16 atoms, 12 k-points, 3 steps): 76 s on 32 vCPUs (AMD EPYC).", "VASP, rVV10 single point with band energies (16 atoms, 24 k-points, bands at 77 k-points): 3.2 min on 32 vCPUs (AMD EPYC).", "Together these used 3.3 vCPU-hours."]}}